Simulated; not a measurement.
{"formula": "GaV4S8", "space_group": "F-43m", "property": "the thermal expansion, the Grüneisen parameter, and the volume and bulk modulus when warm", "method": {"name": "quasi-harmonic phonons, starting from the crystal as relaxed in r²SCAN", "program": "The DFT code; the learned potential PET-OMat", "settings": {"functional": "PBEsol", "axes": false}, "run_in": "PBEsol", "in_general": "Phonons at a few wavevectors are calculated with the crystal pulled and pushed, after relaxing it in the chosen functional. Grüneisen's relation gives the expansion, at the volume of 0 K. Further anharmonicity and magnetic disorder are left out. For 50 simple crystals at 300 K, PBEsol and r²SCAN were typically 5–10% off measurement, and one time in ten a quarter off (Adachi, 2009; Corruccini and Gniewek, 1961; others). The DFT code gives the forces and stresses. Our own scripts take the compliance and the phonons by finite differences, and sum over the modes. Learned potentials, on structures that they relaxed, usually guide the choice of wavevectors and swelling.", "caveats": ["The ground state's runs didn't search the filling of the open d or f shell, so a state of lower energy, perhaps with a gap, may have been missed."]}, "structure": {"cell": {"a": 9.703}, "sites": [["Ga", "4a", 0, 0, 0], ["V", "16e", 0.3938, 0.3938, 0.3938], ["S", "16e", 0.1357, 0.1357, 0.1357], ["S", "16e", 0.6284, 0.6284, 0.6284]], "relaxed_in": "r²SCAN", "starting_structure": "a measured one from the Crystallography Open Database"}, "values": {"mean_linear_thermal_expansion_at_300_K_by_PBEsol_in_10⁻⁶/K": null, "mean_linear_thermal_expansion_from_300_to_1000_K_by_PBEsol_in_10⁻⁶/K": null, "mean_Grüneisen_parameter_at_300_K_by_PBEsol": null, "thermal_pressure_coefficient_at_300_K_by_PBEsol_in_MPa/K": null, "Reuss_bulk_modulus_at_300_K_by_PBEsol_in_GPa": null, "heat_capacity_at_constant_pressure_at_300_K_by_PBEsol_in_J/(K·mol_of_atoms)": null, "volume_at_300_K_with_vibrations_by_PBEsol_in_Å³_per_atom": null, "mean_linear_thermal_expansion_at_300_K_in_the_full_quasi-harmonic_approximation_by_PBEsol_in_10⁻⁶/K": null, "share_of_the_positive_part_of_the_expansion_at_300_K_that_modes_with_a_negative_Grüneisen_parameter_cancel_by_PBEsol_in_%": null}, "notes_on_the_results": {"notes": ["Thermal expansion, quasi-harmonic to first order, in the DFT code with PBEsol, after relaxing the crystal again in that method, to 16.80 Å³ per atom. Its largest moment there is 0.98 μB, where r²SCAN gave 1.15. The expansion isn't settled, since in a fresh run at rest a moment ended 1.0 μB from its value in the relaxed crystal, because either the moments are delicate or that run settled in another magnetic state."]}, "run_times": {"this_calculation": ["PBEsol single point, 3 runs (13 atoms, spin-polarised): from 8 s (4×4×4 k-mesh) to 17 s (6×6×6 k-mesh) on 4 vCPUs (AMD EPYC), summing to 38 s.", "PBEsol relaxation (13 atoms, 6×6×6 k-mesh, spin-polarised, 6 steps): 8 s on 16 vCPUs (AMD EPYC).", "The learned potential PET-OMat, relaxation, and quasi-harmonic phonons in supercells (13-atom unit cell): 74 s on 4 vCPUs (AMD EPYC).", "Together these used 9.6 vCPU-minutes."]}}